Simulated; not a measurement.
{"series": "2 F, at the vacancy that O216 leaves in a stack of amorphous Al₂O₃ on amorphous InGa₃Zn₂O₈, and in stacks made from the same glass, by the channel's share of In among In and Ga", "what_changes": "the channel's share of In among In and Ga, and with it the glass's own bonds and built-in field, as it rearranged when its cations were replaced. So a change between members is partly an accident of this small cell, and needn't have the sign of the mean over a film", "about": "These values are gathered from the members' own records, and the series may have further members that aren't given here. A pair of members is compared in the methods that have both. The methods disagree on it if two put it in opposite orders, each by more than any stated margin, and it's otherwise too close to tell if one is within that margin. Signs are counted likewise. A percentage is null where the mean size is within the margin. Agreement between methods doesn't show that they're right.", "quantities": [{"quantity": "the binding energy against the free atoms or radicals, in eV, with the Fermi level at mid-gap in the material that each member names", "methods_and_checks": [{"for": ["50%: a vacancy of O, with amorphous InGaZnO₄"], "about": "Plane-wave PAW DFT, with waves that fade out about a cutoff of 510 eV and end at 561, the one k-point (¼, ¼, ¼) and 0.01 eV of Gaussian smearing. The meta-GGA r²SCAN and the screened hybrid HSE06 each relaxed all the atoms, at a fixed lattice. The learned potential PET-MAD proposed the forms. Each defect is in its lowest held charge, and a group such as OH is whole unless a note says otherwise. A layer's band edges are calculated apart, in the same functional on a k-mesh, and lined up by the potential at its inner atoms. They are the bulk material's, and lack a thin layer's confinement, though a monolayer's are those of the lone sheet. A crystal's have r²SCAN's shift from spin–orbit coupling, which nothing else has, and a glass's lie in the tails of its bands. Against 10 measured activation energies of H₂'s reaction with dangling bonds and of the H's loss, with zero-point terms, HSE06 was 0.35 eV off on average (16% of their size). That missed our marks, but beat predicting no change between like cases. The others' mean misses were: HISS 0.36 eV (17%), r²SCAN 0.39 eV (18%). At the Si and Ge of a channel, its barriers counted from H₂ in the gas were on average 0.33 eV too low (21%), and its energies to free an H atom 0.48 eV too high (18%). Some of the measured barriers count from H₂ dissolved in the oxide, which could move that first error by 0.1 eV (6%) either way. Those are all in Si, SiGe, SiC or SiO₂, and no other material's, passivant's or step's energy was checked. r²SCAN's anharmonic X–H stretches were on average 2.6% from 12 measured ones, some of them on free surfaces. That failed our check, as it did no better between like cases than predicting no change. Against 10 measured levels of dangling bonds at Si and SiC under SiO₂, HSE06 was 0.58 eV off on average (28% of the gap). That failed our check, as it did no better between like cases than predicting no change. On Si its +1/0 levels were on average 0.31 eV too low (28%), and its 0/−1 levels 0.13 eV too high (12%). On SiC those of a C adatom over a second-layer C, which may not be the measured centre, were 2.01 eV too high (62%). Against 46 measured levels of main-group defects in bulk crystals, placed in the middle of such stacks' channels, HSE06 gave a value for 43, and was 0.13 eV off on average (7% of the gap). That missed our marks, but beat predicting no change between like cases. Against 24 measured levels of transition metals placed likewise, HSE06 was 0.18 eV off on average (13% of the gap). That passed our check. Against 9 measured levels in insulators, which are less surely assigned, HSE06 gave a value for 7, and was 0.54 eV off on average (8% of the insulator's calculated gap), mostly too low. That missed our marks, but beat predicting no change between like cases. Against 36 measured valence offsets at insulators, HSE06 was 0.73 eV off on average (36% of their size), mostly too low. That missed our marks, but beat predicting no change between like cases. HSE06's isotropic hyperfine couplings were a median of 22% from 9 measured ones. That missed our marks, but beat predicting no change between like cases. For amorphous Al₂O₃ on amorphous InGaZnO₄, the HSE06 barrier for holes from amorphous InGaZnO₄ into amorphous Al₂O₃, as a mean over its interfaces, is 1.21 eV (127%) under one laboratory's measurement, and has the opposite sign, so which side's band edge is the higher is probably wrong here."}, {"for": ["75%: a vacancy of O, with amorphous In₃GaZn₂O₈"], "about": "Plane-wave PAW DFT, with waves that fade out about a cutoff of 510 eV and end at 561, the one k-point (¼, ¼, ¼) and 0.01 eV of Gaussian smearing. The meta-GGA r²SCAN and the screened hybrid HSE06 each relaxed all the atoms, at a fixed lattice. The learned potential PET-MAD proposed the forms. Each defect is in its lowest held charge, and a group such as OH is whole unless a note says otherwise. A layer's band edges are calculated apart, in the same functional on a k-mesh, and lined up by the potential at its inner atoms. They are the bulk material's, and lack a thin layer's confinement, though a monolayer's are those of the lone sheet. A crystal's have r²SCAN's shift from spin–orbit coupling, which nothing else has, and a glass's lie in the tails of its bands. Against 10 measured activation energies of H₂'s reaction with dangling bonds and of the H's loss, with zero-point terms, HSE06 was 0.35 eV off on average (16% of their size). That missed our marks, but beat predicting no change between like cases. The others' mean misses were: HISS 0.36 eV (17%), r²SCAN 0.39 eV (18%). At the Si and Ge of a channel, its barriers counted from H₂ in the gas were on average 0.33 eV too low (21%), and its energies to free an H atom 0.48 eV too high (18%). Some of the measured barriers count from H₂ dissolved in the oxide, which could move that first error by 0.1 eV (6%) either way. Those are all in Si, SiGe, SiC or SiO₂, and no other material's, passivant's or step's energy was checked. r²SCAN's anharmonic X–H stretches were on average 2.6% from 12 measured ones, some of them on free surfaces. That failed our check, as it did no better between like cases than predicting no change. Against 10 measured levels of dangling bonds at Si and SiC under SiO₂, HSE06 was 0.58 eV off on average (28% of the gap). That failed our check, as it did no better between like cases than predicting no change. On Si its +1/0 levels were on average 0.31 eV too low (28%), and its 0/−1 levels 0.13 eV too high (12%). On SiC those of a C adatom over a second-layer C, which may not be the measured centre, were 2.01 eV too high (62%). Against 46 measured levels of main-group defects in bulk crystals, placed in the middle of such stacks' channels, HSE06 gave a value for 43, and was 0.13 eV off on average (7% of the gap). That missed our marks, but beat predicting no change between like cases. Against 24 measured levels of transition metals placed likewise, HSE06 was 0.18 eV off on average (13% of the gap). That passed our check. Against 9 measured levels in insulators, which are less surely assigned, HSE06 gave a value for 7, and was 0.54 eV off on average (8% of the insulator's calculated gap), mostly too low. That missed our marks, but beat predicting no change between like cases. Against 36 measured valence offsets at insulators, HSE06 was 0.73 eV off on average (36% of their size), mostly too low. That missed our marks, but beat predicting no change between like cases. HSE06's isotropic hyperfine couplings were a median of 22% from 9 measured ones. That missed our marks, but beat predicting no change between like cases."}], "members": [{"member": "50%: a vacancy of O, with amorphous InGaZnO₄", "note": "At mid-gap HSE06 has the charge +2 when bare, and 0 with the passivant. Bare: In r²SCAN charge +2 lies 0.15 eV lower, by its relaxation alone, once the defect has moved to a site nearby, which isn't counted here. With the passivant: In charge +1 the atoms ended in different forms in HSE06 and r²SCAN, so part of their difference is one of structure. With the passivant: In HSE06's charge +2 the stack's own anions have bonded to each other (O138–O266), which takes two holes. A level that makes such a bond may be the stack's own, and the search reaches it beside only some defects.", "HSE06": 6.14, "HISS": 6.4, "r²SCAN": 7.42}, {"member": "75%: a vacancy of O, with amorphous In₃GaZn₂O₈", "note": "At mid-gap HSE06 has the charge +2 when bare, and 0 with the passivant.", "HSE06": 6.24, "HISS": 6.5, "r²SCAN": 7.63}], "agreement": {"margin": 0.05, "all methods": {"on_each_member's_sign": {"agree": 2, "disagree": 0}, "on_each_pair's_order": {"agree": 1, "disagree": 0}}, "HISS against HSE06": {"on_each_member's_sign": {"agree": 2, "disagree": 0}, "on_each_pair's_order": {"agree": 1, "disagree": 0}, "mean_difference": 0.26, "mean_absolute_difference_as_percent_of_the_mean_size": 4.2, "mean_absolute_difference_in_changes_between_members_as_percent_of_their_mean_size": 0.0}, "r²SCAN against HSE06": {"on_each_member's_sign": {"agree": 2, "disagree": 0}, "on_each_pair's_order": {"agree": 1, "disagree": 0}, "mean_difference": 1.33, "mean_absolute_difference_as_percent_of_the_mean_size": 21.6, "mean_absolute_difference_in_changes_between_members_as_percent_of_their_mean_size": 110.0}}}, {"quantity": "the energy that passivation takes up, in eV, with atoms exchanged with their elements and the Fermi level at mid-gap in the material that each member names", "methods_and_checks": [{"for": ["50%: a vacancy of O, with amorphous InGaZnO₄"], "about": "Plane-wave PAW DFT, with waves that fade out about a cutoff of 510 eV and end at 561, the one k-point (¼, ¼, ¼) and 0.01 eV of Gaussian smearing. The meta-GGA r²SCAN and the screened hybrid HSE06 each relaxed all the atoms, at a fixed lattice. The learned potential PET-MAD proposed the forms. Each defect is in its lowest held charge, and a group such as OH is whole unless a note says otherwise. A layer's band edges are calculated apart, in the same functional on a k-mesh, and lined up by the potential at its inner atoms. They are the bulk material's, and lack a thin layer's confinement, though a monolayer's are those of the lone sheet. A crystal's have r²SCAN's shift from spin–orbit coupling, which nothing else has, and a glass's lie in the tails of its bands. Against 10 measured activation energies of H₂'s reaction with dangling bonds and of the H's loss, with zero-point terms, HSE06 was 0.35 eV off on average (16% of their size). That missed our marks, but beat predicting no change between like cases. The others' mean misses were: HISS 0.36 eV (17%), r²SCAN 0.39 eV (18%). At the Si and Ge of a channel, its barriers counted from H₂ in the gas were on average 0.33 eV too low (21%), and its energies to free an H atom 0.48 eV too high (18%). Some of the measured barriers count from H₂ dissolved in the oxide, which could move that first error by 0.1 eV (6%) either way. Those are all in Si, SiGe, SiC or SiO₂, and no other material's, passivant's or step's energy was checked. r²SCAN's anharmonic X–H stretches were on average 2.6% from 12 measured ones, some of them on free surfaces. That failed our check, as it did no better between like cases than predicting no change. Against 10 measured levels of dangling bonds at Si and SiC under SiO₂, HSE06 was 0.58 eV off on average (28% of the gap). That failed our check, as it did no better between like cases than predicting no change. On Si its +1/0 levels were on average 0.31 eV too low (28%), and its 0/−1 levels 0.13 eV too high (12%). On SiC those of a C adatom over a second-layer C, which may not be the measured centre, were 2.01 eV too high (62%). Against 46 measured levels of main-group defects in bulk crystals, placed in the middle of such stacks' channels, HSE06 gave a value for 43, and was 0.13 eV off on average (7% of the gap). That missed our marks, but beat predicting no change between like cases. Against 24 measured levels of transition metals placed likewise, HSE06 was 0.18 eV off on average (13% of the gap). That passed our check. Against 9 measured levels in insulators, which are less surely assigned, HSE06 gave a value for 7, and was 0.54 eV off on average (8% of the insulator's calculated gap), mostly too low. That missed our marks, but beat predicting no change between like cases. Against 36 measured valence offsets at insulators, HSE06 was 0.73 eV off on average (36% of their size), mostly too low. That missed our marks, but beat predicting no change between like cases. HSE06's isotropic hyperfine couplings were a median of 22% from 9 measured ones. That missed our marks, but beat predicting no change between like cases. For amorphous Al₂O₃ on amorphous InGaZnO₄, the HSE06 barrier for holes from amorphous InGaZnO₄ into amorphous Al₂O₃, as a mean over its interfaces, is 1.21 eV (127%) under one laboratory's measurement, and has the opposite sign, so which side's band edge is the higher is probably wrong here."}, {"for": ["75%: a vacancy of O, with amorphous In₃GaZn₂O₈"], "about": "Plane-wave PAW DFT, with waves that fade out about a cutoff of 510 eV and end at 561, the one k-point (¼, ¼, ¼) and 0.01 eV of Gaussian smearing. The meta-GGA r²SCAN and the screened hybrid HSE06 each relaxed all the atoms, at a fixed lattice. The learned potential PET-MAD proposed the forms. Each defect is in its lowest held charge, and a group such as OH is whole unless a note says otherwise. A layer's band edges are calculated apart, in the same functional on a k-mesh, and lined up by the potential at its inner atoms. They are the bulk material's, and lack a thin layer's confinement, though a monolayer's are those of the lone sheet. A crystal's have r²SCAN's shift from spin–orbit coupling, which nothing else has, and a glass's lie in the tails of its bands. Against 10 measured activation energies of H₂'s reaction with dangling bonds and of the H's loss, with zero-point terms, HSE06 was 0.35 eV off on average (16% of their size). That missed our marks, but beat predicting no change between like cases. The others' mean misses were: HISS 0.36 eV (17%), r²SCAN 0.39 eV (18%). At the Si and Ge of a channel, its barriers counted from H₂ in the gas were on average 0.33 eV too low (21%), and its energies to free an H atom 0.48 eV too high (18%). Some of the measured barriers count from H₂ dissolved in the oxide, which could move that first error by 0.1 eV (6%) either way. Those are all in Si, SiGe, SiC or SiO₂, and no other material's, passivant's or step's energy was checked. r²SCAN's anharmonic X–H stretches were on average 2.6% from 12 measured ones, some of them on free surfaces. That failed our check, as it did no better between like cases than predicting no change. Against 10 measured levels of dangling bonds at Si and SiC under SiO₂, HSE06 was 0.58 eV off on average (28% of the gap). That failed our check, as it did no better between like cases than predicting no change. On Si its +1/0 levels were on average 0.31 eV too low (28%), and its 0/−1 levels 0.13 eV too high (12%). On SiC those of a C adatom over a second-layer C, which may not be the measured centre, were 2.01 eV too high (62%). Against 46 measured levels of main-group defects in bulk crystals, placed in the middle of such stacks' channels, HSE06 gave a value for 43, and was 0.13 eV off on average (7% of the gap). That missed our marks, but beat predicting no change between like cases. Against 24 measured levels of transition metals placed likewise, HSE06 was 0.18 eV off on average (13% of the gap). That passed our check. Against 9 measured levels in insulators, which are less surely assigned, HSE06 gave a value for 7, and was 0.54 eV off on average (8% of the insulator's calculated gap), mostly too low. That missed our marks, but beat predicting no change between like cases. Against 36 measured valence offsets at insulators, HSE06 was 0.73 eV off on average (36% of their size), mostly too low. That missed our marks, but beat predicting no change between like cases. HSE06's isotropic hyperfine couplings were a median of 22% from 9 measured ones. That missed our marks, but beat predicting no change between like cases."}], "members": [{"member": "50%: a vacancy of O, with amorphous InGaZnO₄", "note": "At mid-gap HSE06 has the charge +2 when bare, and 0 with the passivant. Bare: In r²SCAN charge +2 lies 0.15 eV lower, by its relaxation alone, once the defect has moved to a site nearby, which isn't counted here. With the passivant: In charge +1 the atoms ended in different forms in HSE06 and r²SCAN, so part of their difference is one of structure. With the passivant: In HSE06's charge +2 the stack's own anions have bonded to each other (O138–O266), which takes two holes. A level that makes such a bond may be the stack's own, and the search reaches it beside only some defects.", "HSE06": -4.59, "HISS": -5.11, "r²SCAN": -5.71}, {"member": "75%: a vacancy of O, with amorphous In₃GaZn₂O₈", "note": "At mid-gap HSE06 has the charge +2 when bare, and 0 with the passivant.", "HSE06": -4.69, "HISS": -5.2, "r²SCAN": -5.92}], "agreement": {"margin": 0.05, "all methods": {"on_each_member's_sign": {"agree": 2, "disagree": 0}, "on_each_pair's_order": {"agree": 1, "disagree": 0}}, "HISS against HSE06": {"on_each_member's_sign": {"agree": 2, "disagree": 0}, "on_each_pair's_order": {"agree": 1, "disagree": 0}, "mean_difference": -0.515, "mean_absolute_difference_as_percent_of_the_mean_size": 11.1, "mean_absolute_difference_in_changes_between_members_as_percent_of_their_mean_size": 10.0}, "r²SCAN against HSE06": {"on_each_member's_sign": {"agree": 2, "disagree": 0}, "on_each_pair's_order": {"agree": 1, "disagree": 0}, "mean_difference": -1.17, "mean_absolute_difference_as_percent_of_the_mean_size": 25.3, "mean_absolute_difference_in_changes_between_members_as_percent_of_their_mean_size": 110.0}}}]}